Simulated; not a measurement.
{"step": "CHC* → C2* + H*", "face": "RuAl(110)", "about": "Part of a network of reactions for the thermal atomic layer deposition of RuAl on itself. The slab was cut from the crystal at rev-vdW-DF2's lattice (a = 2.993 Å), and is 6.3 Å thick, with its lowest 50% of atoms held and Al and Ru outermost. In rev-vdW-DF2 its surface energy is 42% above that of the lowest face that was tried, (100), at chemical potentials midway between those of the film's equilibria with its two neighbouring solids. In rev-vdW-DF2's tests of this slab with Cl, CO and an adatom, a finer k-mesh than the energies' moved an energy of adsorption by up to 0.007 eV (0.4%), a wider cell (where the site was the same) by 0.01 eV (0.6%), and more held layers by 0.05 eV (2.7%), where the percentages are of those energies' mean size. The clean slab has no moment in rev-vdW-DF2, but r²SCAN+rVV10 has a magnetic state that is 1 meV an atom lower, which isn't used.", "method": "Plane-wave PAW DFT in our DFT code. rev-vdW-DF2 made the structures and vibrations, from starts that learned potentials proposed, and r²SCAN+rVV10, optB88-vdW and RPBE are single points on those structures. optB88-vdW is close kin to rev-vdW-DF2, so their agreement shows little, and RPBE has no dispersion, so it binds large fragments too weakly. A star marks what is adsorbed. Each fragment is alone in its cell on a clean face, where a film that grows is crowded and rough. Energies are electronic, with no zero-point energy unless they say so. The slab is Al32Ru32, with its lowest 32 atoms held, in a cell of 1.01 nm² by 22.5 Å, with a dipole correction. Its k-mesh is 2×2 shifted for structures and 3×3 for energies, which are extrapolated from a Gaussian smearing of 0.2 eV. Each energy had a search for lower electronic states. rev-vdW-DF2's also tested for a magnet, and the other methods have spin only where it found one. Wavenumbers are with the slab held still, so by the reduced mass the stretch of a bond to one of its atoms is too low, by up to about half where that atom is much the lighter. Reactants and products are each at their lowest found, and apart, from runs that aren't among those timed here. Atoms count as bonded within 1.22 times the sum of their covalent radii plus 0.1 Å, and hollows of different stacking aren't told apart.", "search": "The learned potential PET-MAD began 18 scans and 40 guesses with the bonds half made, and refined the lowest, which it also tried at 24 other places. Another learned potential climbed from 32 copies of the lowest tops. DFT tried 3 of the lowest paths, and a lower one may exist. Moves between sites and conformers are taken to be faster than the step. One calculator jumped between all these structures, which is the likely cause of any warning on its trajectory's energy.", "known_errors": ["Against 15 barriers of small molecules on Ru, Rh, Ir and NiAl, derived from measurements (three are those of functionals that match molecular beams, one of them RPBE), the mean absolute error was 0.41 eV (46% of the mean size) in rev-vdW-DF2, 0.50 (55%) in r²SCAN+rVV10, 0.35 (39%) in optB88-vdW and 0.16 (18%) in RPBE. On average rev-vdW-DF2 put the 7 from the gas 0.56 eV (77%) too low, the 5 splittings on the surface 0.29 eV (31%) too low and the 3 recombinations 0.28 eV (22%) too high. In rev-vdW-DF2, 29 differences between them of over 0.2 eV (0.87 on average) were 58% off, and 86% had the right sign. So rev-vdW-DF2 missed our pass mark (0.2 eV and 25%, with differences under 50% off and 85% right in sign). RPBE met it. Trends between faces are barely tested. No measured case had a halogen, a precursor or a large ligand, or was on Mo or a silicide.", "A random 162 steps were searched again on PET-MAD alone, about three times as hard and from another seed. In rev-vdW-DF2 its top was over 0.1 eV lower (about 14% of a typical barrier) in 24, and that much higher in 11. Only 10 of the lower ones were converged saddles that lead to the products, and those were at most 0.5 eV lower.", "As a test of the program alone, VASP made r²SCAN+rVV10 single points on the same structures for 1099 steps of smaller fragments without spin. Its barriers differed from our DFT code's by a mean 0.004 eV (0.6% of their mean size), and by at most 0.03."], "outcome": "The top is a saddle that was converged on DFT's forces, with a negative curvature along its mode. DFT relaxations from its two sides gave the structures before and after it. Those could stop at 0.05 eV/Å, so either may be a shelf and no true minimum.", "top_above_the_reactants_eV": {"rev-vdW-DF2": 1.2, "r²SCAN+rVV10": 1.2, "optB88-vdW": 1.24, "RPBE": 1.21, "range": "0.04 eV, 3% of their mean size (0.04 eV without RPBE)"}, "reaction_energy_eV": {"rev-vdW-DF2": 0.3, "r²SCAN+rVV10": 0.21, "optB88-vdW": 0.31, "RPBE": 0.38, "range": "0.17 eV, 57% of their mean size (0.10 eV without RPBE)", "signs": "agree"}, "rates": {"about": "By transition-state theory, at kT/h over the highest in free energy of the top and the two sides, with no tunnelling, diffusion or count of equivalent paths. Where two fragments meet, a constant is per site, and is to be multiplied by both coverages. The adsorbate's atoms vibrate harmonically on a rigid slab, with imaginary modes and those under 50 cm⁻¹ raised to that, which understates the entropy of what is loosely bound.", "°C": [200, 300, 400], "forward": {"rev-vdW-DF2_zero_point_change_to_the_top_eV": -0.16, "rev-vdW-DF2_prefactor_over_the_top_at_300_°C_per_s": "1.7e+13", "log10_rate_constant_per_s": {"rev-vdW-DF2": [2.0, 4.0, 5.5], "r²SCAN+rVV10": [2.0, 4.0, 5.5], "optB88-vdW": [1.6, 3.7, 5.2], "RPBE": [2.0, 4.0, 5.5], "range": [0.4, 0.3, 0.3], "range_without_RPBE": [0.4, 0.3, 0.3]}}, "backward": {"rev-vdW-DF2_zero_point_change_to_the_top_eV": -0.04, "rev-vdW-DF2_prefactor_over_the_top_at_300_°C_per_s": "1.7e+13", "log10_rate_constant_per_s": {"rev-vdW-DF2": [4.0, 5.7, 6.9], "r²SCAN+rVV10": [3.1, 4.9, 6.2], "optB88-vdW": [3.7, 5.5, 6.7], "RPBE": [4.9, 6.4, 7.5], "range": [1.8, 1.5, 1.3], "range_without_RPBE": [0.9, 0.8, 0.7]}}}, "in_rev-vdW-DF2": {"apart": {"CHC*": "C to 1 Al and 2 Ru (×2)", "C2*": "C to 1 Al and 2 Ru (×2)", "H*": "H to 2 Ru"}, "along_the_path": {"before": {"eV_against_the_top_on_the_structures_mesh": -0.96, "parting_C2–H3_Å": 1.1, "bonded": "C to 2 Al and 1 Ru (×2)"}, "top": {"eV_against_the_top_on_the_structures_mesh": 0.0, "parting_C2–H3_Å": 1.5, "bonded": "C to 2 Al and 1 Ru (×2); H to 1 Ru"}, "after": {"eV_against_the_top_on_the_structures_mesh": -0.74, "parting_C2–H3_Å": 2.61, "bonded": "C to 2 Al and 1 Ru (×2); H to 1 Al and 2 Ru"}}, "at_the_top": {"bonds_to_the_slab_Å": {"C1–Ru(s)": [1.97], "C1–Al(s)": [2.2, 2.21], "C2–Ru(s)": [1.96], "C2–Al(s)": [2.14, 2.26], "H3–Ru(s)": [1.69]}, "own_bonds_Å": {"C1–C2": 1.31}, "bader_charge_e": -1.41, "bader_charges_e": {"C1": -0.68, "C2": -0.76, "H3": 0.02}, "work_function_eV": {"clean": 4.91, "with_it": 5.04}, "d_band_centre_of_the_bonded_atoms_when_clean_eV": -0.83, "largest_move_of_a_slab_atom_Å": 0.2, "wavenumbers_cm-1": "942i 242 266 423 426 443 551 1451 1709", "structure_Å": "C1 0.00 0.00 1.36; C2 1.11 -0.70 1.33; H3 1.56 -2.11 1.57; Al(s) 1.45 0.92 -0.03; Al(s) -0.39 -1.64 -0.06; Ru(s) -1.22 0.88 0.10; Ru(s) 2.32 -1.68 0.13"}}, "run_times": ["a search for a fragment's poses with the learned potential PET-MAD (67 atoms): 120 s on 16 vCPUs (Intel Xeon).", "a search for a step's saddles with the learned potential PET-MAD (67 atoms): 287 s on 16 vCPUs (Intel Xeon).", "rev-vdW-DF2 search for a saddle and its ends in our DFT code, with the learned potential PET-MAD choosing the steps, 2 runs (67 atoms): 481 to 509 s each on 16 vCPUs (Intel Xeon).", "rev-vdW-DF2 relaxation of a slab in our DFT code (64 atoms): 22 s on 16 vCPUs (AMD EPYC).", "rev-vdW-DF2 single point on a slab in our DFT code, with a search for lower electronic states, 3 runs (64 to 67 atoms): 40 to 566 s each on 16 vCPUs (Intel Xeon).", "r²SCAN+rVV10 single point on a slab in our DFT code, with a search for lower electronic states, 2 runs (64 to 67 atoms): 60 to 257 s each on 16 vCPUs (AMD EPYC, Intel Xeon).", "optB88-vdW single point on a slab in our DFT code, with a search for lower electronic states, 2 runs (64 to 67 atoms): 61 to 104 s each on 16 vCPUs (Intel Xeon).", "RPBE single point on a slab in our DFT code, with a search for lower electronic states, 2 runs (64 to 67 atoms): 22 to 56 s each on 16 vCPUs (Intel Xeon).", "searches for saddles and their ends with a learned potential, and not DFT (67 atoms): 11 s on one shared H100.", "rev-vdW-DF2 force constants of an adsorbate by finite differences in our DFT code (67 atoms): 236 s on 16 vCPUs (AMD EPYC)."]}